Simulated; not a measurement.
{"formula": "TlZn2F5", "space_group": "Cmcm", "property": "band gap", "method": {"name": "HSE06, without phonons or spin–orbit coupling, but for the values that name the coupling", "program": "dft"}, "notes": ["HSE06's band edges were sought on its k-mesh, at points where the ground state's bands lie at or near their edges, and where its own levels pointed to a narrower gap. So a place that symmetry doesn't fix is usually taken from those bands, and is only rough.", "The change that spin–orbit coupling makes to the gap is from HSE06 made self-consistent with it.", "In our tests on five halides of Tl or Pb, HSE06's gap with the coupling was 0.4 to 1.0 eV narrower than the measured one.", "Coordinates of k are in the reciprocal axes of the conventional cell."], "structure": {"cell": {"a": 4.244, "b": 10.046, "c": 10.553}, "sites": [["Tl", "4c", 0, 0.0457, 0.25], ["Zn", "8f", 0, 0.3539, 0.0608], ["F", "4c", 0, 0.3122, 0.25], ["F", "8f", 0, 0.1768, 0.533], ["F", "8f", 0, 0.4508, 0.6057]], "relaxed_in": "r²SCAN", "starting_structure": "a calculated one from the Alexandria database"}, "values": {"band_gap_eV": 4.54, "gap_type": "indirect", "valence_top_at": "near k = (0.55, 0, 0)", "conduction_bottom_at": "zone-boundary point k = (0, 1, 0)", "least_direct_gap_eV": 4.94, "least_direct_gap_at": "zone-boundary point k = (0, 1, 0)", "band_gap_with_spin_orbit_eV": 4.44, "least_direct_gap_with_spin_orbit_eV": 4.85}, "ground_state": {"method": "r²SCAN", "program": "dft", "energy_above_hull_meV_per_atom": 70, "band_gap_eV": 3.75, "band_gap_with_spin_orbit_eV": 3.66, "magnetic_order": "none"}, "notes_on_the_results": {"on_the_method": {"known_error": "In our tests on ten ionic halides to which it gave 4 to 6 eV, HSE06 was 1.1 to 2.6 eV narrower than the measured band gap."}}, "run_times": {"this_property": ["HSE06 single point with band energies, 2 runs (16 atoms, 24 k-points): 14 s (bands at 1 k-point) and 22 s (bands at 4 k-points) on 16 vCPUs (Intel Xeon).", "HSE06+SOC single point with band energies (16 atoms, 24 k-points, bands at 1 k-point): 90 s on 16 vCPUs (Intel Xeon).", "Together these used 34 vCPU-minutes."]}}